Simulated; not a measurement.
{"formula": "AuRu2O3F6", "space_group": "Cm", "property": "dielectric response", "method": {"name": "r²SCAN finite displacements for the vibrations and the Born charges, by forces and Berry phases, and HSE06 perturbation theory for the electronic permittivity, at 0 K, in its magnetic order", "program": "dft", "known_error": "In our tests of this method on magnetic insulators in which HSE06 gave a value, most of them with a U, the electronic permittivity was typically 5% from the measured one (12 crystals, whose mean errors reached 10%), and the static one typically 7% (15, many measured at room temperature, whose mean errors reached 21%), but no tested crystal had a moment on a 4d or 5d metal."}, "notes": ["Perturbation theory here doesn't take r²SCAN with spin, so the electronic permittivity is HSE06's, on the same structure.", "The indices and the reflectance, at normal incidence, hold well below the gap and above the vibrations, and the polarisability is by Clausius and Mossotti's relation. A single permittivity is a mean over directions, and the single index and the reflectance follow from the mean electronic permittivity. The principal indices are listed lowest first, and the birefringence is their spread.", "Tensors have x along a and y in the plane of a and b, and a Born tensor is that of the atom at its site's listed position, with a row for each direction of the field. An element's sites are numbered in the structure's order.", "The listed frequencies are harmonic, at Γ and transverse, with each degenerate set given once, and a negative one is imaginary. Stability away from Γ wasn't calculated.", "The values leave out spin–orbit coupling.", "The remaining notes are on the crystal's structure and ground state.", "The magnetic orders were compared without spin–orbit coupling, which is strong on Ru, and can change which is lowest.", "r²SCAN can choose the wrong magnetic order, or give one to a crystal that really has none."], "caution": "Some of these results are doubtful; see the notes after them.", "structure": {"cell": {"a": 9.005, "b": 5.48, "c": 7.48, "beta": 109.15}, "sites": [["Au", "2a", 0, 0, 0], ["Ru", "2a", 0.3281, 0, 0.6588], ["Ru", "2a", 0.5997, 0, 0.4031], ["O", "2a", 0.4209, 0, 0.473], ["O", "4b", 0.1919, 0.25, 0.5664], ["F", "2a", 0.2821, 0, 0.888], ["F", "2a", 0.7653, 0, 0.303], ["F", "4b", 0.4957, 0.2395, 0.7939], ["F", "4b", 0.4966, 0.2423, 0.205]], "relaxed_in": "r²SCAN", "starting_structure": "a calculated one from the Alexandria database"}, "values": {"static_permittivity": null, "electronic_permittivity": 6.94, "ionic_permittivity": null, "refractive_index": 2.63, "principal_refractive_indices": [2.03, 2.73, 3.04], "birefringence": 1.01, "reflectance_below_the_gap": 0.202, "electronic_polarisability_Å3_per_formula_unit": 27.7, "static_permittivity_tensor": null, "electronic_permittivity_tensor": [[7.44, 0, -0.24], [0, 9.24, 0], [-0.24, 0, 4.14]], "born_charges_e": [{"site": "Au", "mean": 2.57, "tensor": [[0.88, 0, -0.32], [0, 3.23, 0], [-0.67, 0, 3.59]]}, {"site": "Ru1", "mean": 6.35, "tensor": [[6.97, 0, -1.55], [0, 8.36, 0], [0.9, 0, 3.72]]}, {"site": "Ru2", "mean": 7.3, "tensor": [[6.99, 0, 1.49], [0, 9.96, 0], [0.92, 0, 4.96]]}, {"site": "O1", "mean": -2.52, "tensor": [[-5.59, 0, 1.72], [0, -1.02, 0], [0.36, 0, -0.96]]}, {"site": "O2", "mean": -3.01, "tensor": [[-1.77, 2.89, -1.12], [3.03, -6.15, 3.74], [-0.63, 0.85, -1.13]]}, {"site": "F1", "mean": -1.26, "tensor": [[-1.58, 0, 1.13], [0, -0.64, 0], [0.74, 0, -1.55]]}, {"site": "F2", "mean": -1.22, "tensor": [[-2.15, 0, 0.37], [0, -0.68, 0], [0.71, 0, -0.82]]}, {"site": "F3", "mean": -1.15, "tensor": [[-0.69, -0.31, -0.02], [-0.62, -1.57, -0.76], [-0.48, -0.92, -1.18]]}, {"site": "F4", "mean": -1.45, "tensor": [[-0.31, 0.43, -0.29], [0.23, -1.88, 1.26], [-0.37, 1.71, -2.16]]}], "infrared_active_frequencies_cm-1": [-32, 65, 65, 84, 112, 147, 152, 174, 189, 209, 234, 250, 257, 260, 282, 314, 315, 317, 331, 345, 364, 374, 375, 399, 434, 482, 495, 527, 585, 626, 732, 752, 824], "permittivity_that_each_adds": null, "other_optical_frequencies_cm-1": [], "highest_polar_longitudinal_frequency_cm-1": 915}, "ground_state": {"method": "r²SCAN", "program": "dft", "energy_above_hull_meV_per_atom": 56, "magnetic_order": "ferrimagnetic"}, "notes_on_the_results": {"notes": ["For one entry of the Born tensor of the site O1, r²SCAN gives −5.59 e and HSE06 gives −8.01 e. So large a difference is rare in our runs, and either calculation's Born charges may be far off, as may any figure that rests on them.", "The static permittivity is too unsure to count as a result. A vibration at Γ is imaginary, at 32i cm⁻¹, so in r²SCAN the crystal would distort, unless zero-point motion or heat holds it. The ions' response holds only at a minimum. Moving the atoms along the vibration at 32i cm⁻¹ would lower the space group to P1. From the electrons and the real vibrations alone, the static permittivity would be 20.7 along b, and from 7.66 to 11.6 in the plane of a and c, with a mean of 13.3. That leaves out a polar vibration that came out imaginary or at zero, so a real crystal's value may be far higher for a field along that vibration's dipole.", "The lowest optical vibration's kinetic energy is 52% F and 35% O, and the highest one's 96% O.", "By site, the lowest vibration's kinetic energy is 35% O2, 27% F3 and 19% F4.", "Where the gap without exact exchange is narrow or closed, as it is here, HSE06's electronic permittivity can be far off.", "Whether it has a gap depends on its magnetic state, since it is a metal in at least one other that was tried.", "For comparison, the crystal was relaxed again and calculated wholly in PBEsol, with a U of 2.5 eV on Au and 3.5 eV on Ru. Its volume there is 2.9% larger. Its gap on the k-mesh is then 0.63 eV. That gives a mean electronic permittivity of 10.07 and no firm static one, with the lowest vibration at 18i cm⁻¹. That relaxation, and any run in PBEsol with phonons or Berry phases, count in this record's times, but not in its values.", "The remaining notes are on the crystal's structure and ground state.", "The crystal's relaxation began in space group C2/m with 12 atoms in the primitive cell, and didn't keep that symmetry.", "Without a U, the gap in r²SCAN of a compound with moments on an open d shell can be several times too narrow."]}, "run_times": {"this_property": ["r²SCAN finite-difference Γ-point phonons with their ground state, 2 runs (12 atoms, spin-polarised): 13 min (240 k-points) and 22 min (810 k-points) on 16 vCPUs.", "r²SCAN single point with Berry-phase polarisation, 43 runs (12 atoms, 245 k-points, spin-polarised): 12 to 71 s each on 16 vCPUs, summing to 23 min.", "HSE06 single point (12 atoms, 48 k-points, spin-polarised): 59 s on 16 vCPUs (Intel Xeon).", "HSE06 DFPT permittivity and Born charges with their ground state (12 atoms, 48 k-points, further k-points of its own for the field's response, spin-polarised): 7.0 min on 32 vCPUs (Intel Xeon).", "PBEsol+U single point, 4 runs (12 atoms, spin-polarised): from 7 s (30 k-points, light settings) to 21 s (63 k-points) on 4 vCPUs, summing to 52 s.", "PBEsol+U single point, 2 runs (12 atoms, 240 k-points, spin-polarised): 10 to 26 s each on 16 vCPUs.", "PBEsol+U search for the lowest filling of the orbitals, 2 runs (12 atoms, spin-polarised, light settings): 6 s (15 k-points) and 16 s (18 k-points) on 4 vCPUs.", "PBEsol+U relaxation, 2 runs (12 atoms, spin-polarised): 8 s (108 k-points, 2 steps) and 53 s (120 k-points, 14 steps) on 16 vCPUs.", "PBEsol+U single point with band energies, 2 runs (12 atoms, 240 k-points, spin-polarised): 9 s (bands at 26 k-points) and 33 s (bands at 188 k-points) on 16 vCPUs.", "PBEsol+U DFPT Γ-point phonons, permittivity and Born charges with their ground state (12 atoms, 240 k-points, further k-points of its own for the field's response, spin-polarised): 2.2 min on 16 vCPUs (AMD EPYC).", "PBEsol+U DFPT Γ-point phonons with their ground state (12 atoms, 968 k-points, spin-polarised): 7.8 min on 16 vCPUs (AMD EPYC).", "Together these used 23 vCPU-hours."]}}